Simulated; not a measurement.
{"formula": "Ba5Pt2O9", "space_group": "P321", "property": "phonon spectrum", "method": {"name": "harmonic phonons by finite displacements in r²SCAN", "program": "The DFT code for the forces and phonopy 4.13 for the interpolation, with our own scripts for the force constants and sums", "known_error": "In our tests of r²SCAN on insulators without moments, the highest optical frequency at Γ, without any longitudinal shift, was typically 1.3% from the measured one (91 crystals) and the entropy at 298 K 1.2% (62), with nine in ten within about 6 and 4%, but one soft polar mode was 30% too low."}, "notes": ["The force constants are from frozen waves at 4 distinct wavevectors, on a superlattice that is at least 17 Å across.", "The LO–TO splitting is from Born charges and ε∞ found by perturbation theory with r²SCAN.", "The sums over the modes are given whether or not the crystal survives to each temperature, and leave out anharmonicity and thermal expansion.", "An instability between the calculated wavevectors could be missed, as could a weak one to a uniform strain.", "The Debye temperature is that of a Debye spectrum with the same mean frequency, and can lie far from the usual one, which rests on the sound waves.", "The dispersion's lines are in the reciprocal axes of the conventional cell, and run from Γ up to the wave that doubles the primitive cell. A point with * is interpolated, which is least sure for the lowest branches, and can make a real mode imaginary. At ζ = 0 the longitudinal modes have their shift for that direction. Only the lowest and the highest modes are listed, and … stands for the rest.", "The values leave out spin–orbit coupling.", "The remaining notes are on the crystal's structure and ground state.", "In our tests on compounds of Rh, Ir, Pd, Pt or Au with oxygen or a halogen, the gap in r²SCAN was typically 30 to 50% narrower than HSE06's, which may itself be too wide.", "With spin–orbit coupling a gap in r²SCAN is usually too narrow, so it needn't be nearer the real one than the gap without."], "caution": "The crystal's structure or ground state is in some doubt; see the notes after the results.", "structure": {"cell": {"a": 10.188, "c": 8.926}, "sites": [["Ba", "1a", 0, 0, 0], ["Ba", "2d", "1/3", "2/3", 0.2466], ["Ba", "3e", 0.6339, 0, 0], ["Ba", "3f", 0.6697, 0, 0.5], ["Ba", "6g", 0.0313, 0.3347, 0.7361], ["Pt", "2c", 0, 0, 0.3458], ["Pt", "2d", "1/3", "2/3", 0.5912], ["Pt", "2d", "1/3", "2/3", 0.9001], ["O", "3f", 0.1484, 0, 0.5], ["O", "6g", 0.0069, 0.8329, 0.2215], ["O", "6g", 0.1718, 0.6497, 0.7458], ["O", "6g", 0.1754, 0.4897, 0.0251], ["O", "6g", 0.1764, 0.4938, 0.4664]], "relaxed_in": "r²SCAN", "starting_structure": "a calculated one from the Materials Project"}, "values": {"has_imaginary_modes": false, "highest_frequency_cm-1": 604, "optical_frequencies_at_gamma_cm-1": [47, 53, 57, 57, 62, 62, 67, 67, 71, 71, 71, 72, 72, 72, 75, 75, 77, 80, 80, 83, 83, 85, 90, 90, 91, 96, 97, 97, 100, 106, 106, 106, 107, 113, 113, 113, 115, 115, 120, 120, 125, 125, 126, 126, 131, 131, 134, 134, 136, 136, 139, 141, 141, 142, 151, 167, 170, 173, 179, 191, 209, 218, 224, 229, 230, 230, 238, 243, 256, 256, 256, 256, 264, 264, 277, 277, 283, 283, 297, 297, 301, 301, 304, 304, 304, 313, 313, 314, 320, 320, 324, 324, 327, 332, 334, 336, 366, 366, 375, 375, 385, 385, 393, 416, 416, 417, 417, 420, 420, 442, 448, 448, 454, 465, 481, 481, 482, 496, 496, 500, 510, 510, 512, 512, 520, 521, 522, 525, 525, 534, 534, 535, 555, 555, 558, 558, 583, 587, 592, 592, 603], "frequencies_at_zone_boundary_cm-1": {"M": [33, 34, 40, 41, 47, 55, 57, 58, 63, 64, 66, 67, 68, 69, 71, 71, 74, 74, 75, 77, 79, 80, 81, 83, 86, 88, 93, 93, 94, 94, 99, 101, 101, 103, 107, 109, 111, 113, 115, 117, 119, 121, 122, 124, 127, 128, 129, 131, 132, 134, 136, 136, 139, 139, 141, 155, 161, 164, 167, 172, 173, 177, 180, 217, 218, 220, 224, 227, 229, 239, 243, 250, 254, 260, 262, 268, 272, 278, 281, 282, 289, 294, 298, 299, 299, 303, 303, 307, 310, 314, 319, 319, 320, 325, 326, 329, 332, 334, 335, 365, 366, 375, 378, 380, 383, 395, 414, 416, 418, 418, 422, 423, 448, 448, 454, 462, 463, 480, 480, 484, 486, 496, 507, 507, 512, 514, 515, 518, 521, 522, 525, 526, 537, 540, 541, 555, 556, 558, 584, 584, 588, 595, 595, 604], "A": [33, 33, 38, 38, 53, 53, 62, 62, 64, 68, 68, 73, 73, 73, 75, 76, 76, 79, 80, 80, 81, 81, 86, 88, 88, 88, 88, 93, 103, 105, 105, 111, 111, 112, 115, 116, 116, 117, 118, 118, 120, 120, 122, 122, 124, 124, 124, 126, 129, 129, 132, 135, 135, 138, 138, 138, 138, 146, 146, 146, 147, 177, 183, 218, 224, 224, 227, 229, 233, 233, 236, 244, 244, 244, 248, 275, 275, 284, 284, 288, 288, 296, 296, 303, 303, 304, 304, 308, 310, 310, 322, 322, 330, 330, 330, 333, 337, 352, 355, 365, 365, 377, 377, 378, 378, 380, 405, 405, 419, 419, 423, 423, 450, 450, 451, 468, 476, 488, 488, 494, 494, 497, 513, 513, 513, 514, 514, 519, 525, 526, 526, 530, 530, 547, 552, 554, 554, 557, 557, 581, 589, 589, 592, 602], "L": [42, 42, 47, 49, 51, 52, 53, 57, 61, 64, 67, 68, 73, 73, 73, 76, 77, 79, 80, 86, 86, 88, 88, 90, 91, 92, 93, 97, 97, 98, 102, 104, 105, 107, 108, 110, 110, 111, 116, 119, 120, 120, 122, 123, 125, 126, 128, 131, 131, 132, 134, 135, 137, 138, 140, 142, 145, 146, 147, 148, 166, 173, 179, 216, 219, 225, 228, 231, 232, 234, 236, 238, 242, 246, 246, 277, 281, 282, 285, 287, 288, 295, 295, 299, 304, 304, 305, 308, 309, 310, 323, 325, 326, 329, 332, 334, 339, 350, 355, 365, 367, 374, 377, 378, 380, 384, 406, 406, 420, 422, 423, 424, 453, 453, 464, 464, 467, 477, 478, 488, 493, 500, 503, 506, 509, 517, 518, 520, 521, 524, 525, 526, 536, 541, 543, 555, 556, 559, 576, 579, 583, 590, 590, 602]}, "dispersion_cm-1": {"(ζ, 0, 0)": {"ζ = 0": [0, 0, 0, 47, 53, 57, 57, 62, 63, 67, 68, 71, 71, 71, 72, 72, 72, "…", 583, 587, 589, 592, 592, 603], "ζ = 1/4*": [18, 21, 38, 44, 49, 56, 56, 58, 61, 64, 66, 68, 70, 70, 72, "…", 586, 588, 593, 594, 603], "ζ = 1/2": [33, 34, 40, 41, 47, 55, 57, 58, 63, 65, 67, 67, 68, 69, 71, "…", 584, 584, 588, 595, 595, 604]}, "(ζ, ζ, 0)": {"ζ = 0": [0, 0, 0, 47, 53, 57, 57, 62, 63, 67, 68, 71, 71, 71, 72, 72, 72, "…", 583, 587, 589, 592, 592, 603], "ζ = 1/3*": [36, 39, 39, 44, 46, 46, 56, 56, 63, 64, 64, 66, 70, 70, 71, 72, 77, 77, 79, 80, 80, 80, 80, "…", 558, 584, 584, 588, 595, 595, 604], "ζ = 1/2": [33, 34, 40, 41, 47, 55, 57, 58, 63, 65, 67, 67, 68, 69, 71, "…", 584, 584, 588, 595, 595, 604]}, "(0, 0, ζ)": {"ζ = 0": [0, 0, 0, 48, 53, 57, 57, 62, 62, 67, 67, 71, 71, 72, 72, 72, 72, 75, 75, 80, 80, 83, 83, 85, 90, 90, "…", 558, 558, 583, 592, 592, 594, 603], "ζ = 1/4*": [17, 18, 43, 52, 52, 57, 58, 64, 65, 65, 69, 69, 70, 70, 72, "…", 582, 590, 591, 593, 602], "ζ = 1/2": [33, 33, 38, 38, 53, 53, 62, 62, 64, 68, 68, 73, 73, 73, 75, 76, 76, 79, 80, 80, 81, 81, 86, 88, "…", 557, 557, 581, 589, 589, 592, 602]}}, "density_of_states": {"bin_width_cm-1": 40, "percent_of_modes": [1, 13, 15, 13, 3, 6, 5, 9, 6, 5, 4, 4, 7, 7, 3, 1]}, "mean_frequency_cm-1": 268, "mean_frequency_by_element_cm-1": {"Ba": 102, "Pt": 188, "O": 377}, "debye_temperature_of_the_mean_frequency_K": 513, "widest_gap_cm-1": 18, "branch_groups": [{"branches": 63, "range_cm-1": [0, 191], "kinetic_energy_percent": {"Ba": 69, "Pt": 19, "O": 12}}, {"branches": 36, "range_cm-1": [209, 358], "kinetic_energy_percent": {"O": 87}}, {"branches": 7, "range_cm-1": [365, 396], "kinetic_energy_percent": {"O": 96}}, {"branches": 6, "range_cm-1": [405, 424], "kinetic_energy_percent": {"O": 95}}, {"branches": 31, "range_cm-1": [442, 595], "kinetic_energy_percent": {"O": 93}}, {"branches": 1, "range_cm-1": [602, 604], "kinetic_energy_percent": {"O": 99}}], "zero_point_energy_meV_per_atom": 49.7, "vibrational_free_energy_meV_per_atom": {"50 K": 49, "100 K": 46, "200 K": 31, "298 K": 7, "600 K": -105, "1000 K": -311}, "vibrational_entropy_J_per_K_mol_atoms": {"50 K": 3.3, "100 K": 9.2, "200 K": 19.3, "298 K": 27.1, "600 K": 43.0, "1000 K": 55.4}, "isochoric_heat_capacity_J_per_K_mol_atoms": {"50 K": 5.9, "100 K": 11.3, "200 K": 18.0, "298 K": 21.0, "600 K": 23.8, "1000 K": 24.5}, "isochoric_specific_heat_at_298_K_J_per_g_K": 0.276, "mean_on_site_force_constant_N_per_m": {"Ba": 102, "Pt": 617, "O": 151}, "rms_displacement_along_one_axis_at_298_K_Å": {"Ba": 0.094, "Pt": 0.066, "O": 0.095}, "rms_displacement_along_one_axis_at_0_K_Å": {"Ba": 0.038, "Pt": 0.027, "O": 0.059}, "rms_displacement_by_axis_at_298_K_Å": {"Ba": {"c": 0.094, "perpendicular to c": 0.094}, "Pt": {"c": 0.063, "perpendicular to c": 0.067}, "O": {"c": 0.094, "perpendicular to c": 0.096}}}, "ground_state": {"method": "r²SCAN", "program": "dft", "energy_above_hull_meV_per_atom": 0, "magnetic_order": "none"}, "notes_on_the_results": {"notes": ["The optical frequencies at Γ are without the shift of the longitudinal modes, which takes none above the highest.", "The zone's boundary is listed only where a wave doubles the cell. The softest mode there has 55% of its kinetic energy on Ba, 33% on Pt and 12% on O, and moves the atoms mostly along c.", "The remaining notes are on the crystal's structure and ground state.", "The ground state's band edges weren't searched for again with spin–orbit coupling, so its gap with that may be too wide."]}, "run_times": {"this_property": ["r²SCAN single point, 224 runs: from 28 s (48 atoms, 48 k-points) to 5.5 min (96 atoms, 24 k-points) on 16 vCPUs, summing to 5.9 h.", "r²SCAN DFPT permittivity and Born charges with their ground state (48 atoms, 3×3×3 k-mesh, further k-points of its own for the field's response): 45 s on 16 vCPUs (AMD EPYC).", "phonopy, phonon spectrum and thermal properties from given force constants (48 atoms): 14 s on 4 vCPUs (AMD EPYC).", "phonopy, phonon density of states from given force constants (48 atoms): 6 s on 4 vCPUs (AMD EPYC).", "phonopy, phonon dispersion from given force constants (48 atoms): 2 s on 4 vCPUs (AMD EPYC).", "Together these used 95 vCPU-hours."]}}